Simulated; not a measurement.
{"formula": "CaPd2Sn2", "space_group": "P4/nmm", "property": "Mössbauer parameters", "of": {"nucleus": "119Sn"}, "method": {"name": "r²SCAN", "program": "dft", "known_error": "In our tests its isomer shifts missed 27 measured ones by 0.12 mm/s on average, and its splittings were typically a quarter off, and too large for tin(II)."}, "notes": ["The parameters are for atoms at rest. Velocities are for the γ ray of 23.87 keV. The splitting has the sign of eQVzz, for the excited level's tabulated quadrupole moment Q of −132 mb (Stone, IAEA, INDC(NDS)-0833, 2021). A site's number counts its element's sites in the structure's order.", "The isomer shift is against CaSnO₃ or SnO₂, from the density at the nucleus by a straight line that is fitted to the measured shifts of 27 sites. How well it ranks similar crystals hasn't been tested.", "Spin–orbit coupling is left out, which can move the gradients at and beside Sn. In our tests it moved some heavy elements' by next to nothing, and Bi's in Bi₂Se₃ by over half."], "caution": "The crystal's structure or ground state is in some doubt; see the notes after the results.", "values": {"sites": {"Sn1": {"isomer_shift_mm_per_s": 1.81, "quadrupole_splitting_mm_per_s": 1.01, "Vzz_1e21_V_per_m2": -12.2, "asymmetry": 0, "Vzz_axis": "along c"}, "Sn2": {"isomer_shift_mm_per_s": 1.79, "quadrupole_splitting_mm_per_s": 0.13, "Vzz_1e21_V_per_m2": -1.59, "asymmetry": 0.0, "Vzz_axis": "along c (towards a neighbouring Pd)"}}, "mean_isomer_shift_mm_per_s": 1.8}, "structure": {"origin_choice": 2, "cell": {"a": 4.519, "c": 10.914}, "sites": [["Ca", "2c", 0.25, 0.25, 0.2436], ["Pd", "2a", 0.75, 0.25, 0], ["Pd", "2c", 0.25, 0.25, 0.6348], ["Sn", "2b", 0.75, 0.25, 0.5], ["Sn", "2c", 0.25, 0.25, 0.8739]], "relaxed_in": "r²SCAN", "starting_structure": "a calculated one from the Alexandria database"}, "ground_state": {"method": "r²SCAN", "program": "dft", "energy_above_hull_meV_per_atom": 11, "magnetic_order": "none"}, "notes_on_the_results": {"notes": ["By Löwdin's projections, Sn1's valence shell holds 1.40 s and 2.83 p electrons, of which the p orbital along the axis of Vzz holds 1.11 electrons, and the two across it 0.86 each on average; Sn2's valence shell holds 1.42 s and 2.94 p electrons, of which the p orbital along the axis of Vzz holds 0.96 electrons, and the two across it 0.99 each on average. These counts move charge from anions to cations, so they compare only between sites with like neighbours, and to about 0.03 electron. In our tests such counts followed large changes of a gradient, but not always those of about 10%. In a few test crystals an s electron was worth about +3.6 mm/s of shift, and a p electron −0.4.", "The remaining notes are on the crystal's structure and ground state.", "The crystal's relaxation began in space group P2_1/m with 10 atoms in the primitive cell, and ended within 0.03 Å of the higher symmetry of space group P4/nmm.", "Learned potentials relaxed some other structures of this formula and put them higher, and DFT didn't calculate them, so one may still be lower."]}, "run_times": {"this_property": ["r²SCAN single point with electric field gradients, 2 runs (10 atoms): 19 s (784 k-points) and 43 s (1,690 k-points) on 16 vCPUs (AMD EPYC).", "r²SCAN single point (10 atoms, 384 k-points): 19 s on 16 vCPUs (AMD EPYC).", "Together these used 22 vCPU-minutes."]}}